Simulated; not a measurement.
{"material": "amorphous Si₀.₈Al₀.₂O₁.₆₃N₀.₁₈ on 4H-SiC", "family": "amorphous insulators on GaN and silicon carbide", "design": {"channel": "4H-SiC", "host": "Si", "guest": "Al", "share": 0.2, "nitrogen": 0.1}, "what": "one cell of amorphous Si₀.₈Al₀.₂O₁.₆₃N₀.₁₈", "formula": "Al8N8O68Si34", "method": "Quenched from the melt with the learned potential PET-MAD, which also gave the vibrations, and relaxed with its cell in r²SCAN (our DFT code). The gap with vibrations is from one snapshot, so its difference from the gap at rest is noisy. A gap is at Γ. It passes over one filled level for every 20 anions, and up to as many empty ones that are spread over fewer than ten atoms. The optical permittivity is from r²SCAN in VASP.", "check_against_measurements": {"summary": "Barriers for holes were compared with 18 photoemission values from three groups, mostly of simple oxides on GaN. A change of insulator within one group's values was 0.63 eV off, against 1.03 eV for predicting no change, but among the metal oxides alone it was hardly better than predicting no change. Barriers for electrons failed the same check (1.6 eV off, no better than no change), and oxynitrides, the interface's own dipole and the other properties are unchecked.", "properties": {"barrier for holes": {"bar": "missed, with an error in a change of 0.63 eV, where 0.5 was allowed and predicting no change gives 1.03", "least_change_taken_as_resolved": "0.65 eV"}}, "failed": {"barrier for electrons": "an error in a change of 1.63 eV, against a bar of 0.50 and 1.60 for predicting no change"}}, "known_limit": "Against 12 measured cases on GaN and SiC, ten of this method's conduction edges were within about 0.8 eV, as often high as low. MgO's was about 3 eV too low, and that of an oxide of Al and Ti 1.5 eV too high. So a change in the barrier for electrons between insulators was no better than predicting none.", "caveats": ["By our own rule, a cell is partly crystallised if its cations' strongest Bragg peak is over half a perfect crystal's. Glassy ones have 0.15 to 0.4 of it, and some lie between.", "The hybrid's gaps of these glasses can miss those of real films by about 2 eV either way. Silica's is 9.9 eV against a measured 8.9 (Afanas'ev and Stesmans, 2000), and MgO's barriers on GaN are 2.3 eV for holes and 0.1 for electrons, against a measured 1.2 and 2.8 (Supardan and colleagues, 2019)."], "quench_ps": 13.8, "partly_crystallised": false, "density_g_cm3": 2.153, "optical_permittivity_zz": 2.176, "gap_ev": {"r2scan": 4.563, "hse06": 5.486, "dielectric_dependent_pbe0": 8.192, "dielectric_dependent_pbe0_with_vibrations": 7.614}, "cations": {"Al": {"anions_around": 4.0, "median_bond_angstrom": 1.783}, "Si": {"anions_around": 4.0, "median_bond_angstrom": 1.628}}, "largest_force_left_ev_angstrom": 0.045, "structure_from_learned_potential": {"lattice_angstrom": [[12.298, 0.0, 0.0], [0.0, 12.298, 0.0], [0.0, 0.0, 12.298]], "sites_fractional": [["Al", 0.0175, 0.4589, 0.6314], ["O", 0.7663, 0.441, 0.7457], ["Si", 0.1363, 0.693, 0.6126], ["O", 0.701, 0.9057, 0.3278], ["O", 0.7623, 0.3626, 0.1175], ["O", 0.5772, 0.0106, 0.4623], ["O", 0.4411, 0.1924, 0.1193], ["Si", 0.8601, 0.3292, 0.0406], ["O", 0.6309, 0.218, 0.4948], ["Al", 0.2999, 0.1246, 0.4781], ["N", 0.2955, 0.5849, 0.0113], ["O", 0.1749, 0.7093, 0.4874], ["O", 0.7287, 0.0234, 0.7412], ["N", 0.567, 0.3593, 0.7423], ["Si", 0.7019, 0.971, 0.439], ["O", 0.722, 0.8043, 0.7214], ["O", 0.0326, 0.6031, 0.1463], ["O", 0.5033, 0.6548, 0.9837], ["O", 0.0571, 0.8911, 0.8389], ["O", 0.9373, 0.8011, 0.1867], ["O", 0.1151, 0.2192, 0.1509], ["O", 0.4561, 0.548, 0.1795], ["O", 0.0687, 0.7998, 0.6447], ["O", 0.7443, 0.9133, 0.5475], ["O", 0.5171, 0.1697, 0.6966], ["Al", 0.8684, 0.7024, 0.9172], ["Si", 0.4287, 0.2936, 0.0296], ["O", 0.2086, 0.1653, 0.5723], ["Al", 0.0356, 0.8856, 0.9753], ["Si", 0.3051, 0.5726, 0.7259], ["Si", 0.2402, 0.9853, 0.2872], ["O", 0.6454, 0.1965, 0.144], ["Si", 0.6501, 0.715, 0.7783], ["O", 0.6426, 0.1801, 0.8703], ["O", 0.0675, 0.5859, 0.6349], ["O", 0.3388, 0.3245, 0.6694], ["Si", 0.8376, 0.8579, 0.1154], ["Si", 0.5578, 0.4721, 0.1479], ["O", 0.1238, 0.7318, 0.2777], ["O", 0.8514, 0.271, 0.4915], ["O", 0.9102, 0.5805, 0.9752], ["Si", 0.774, 0.9176, 0.6755], ["Si", 0.9553, 0.335, 0.4354], ["O", 0.335, 0.7838, 0.9078], ["Si", 0.7543, 0.2087, 0.4337], ["O", 0.85, 0.9944, 0.118], ["N", 0.2963, 0.3449, 0.0048], ["O", 0.1117, 0.482, 0.9778], ["Si", 0.6299, 0.6, 0.9773], ["O", 0.4123, 0.6115, 0.7914], ["Al", 0.2522, 0.7438, 0.02], ["O", 0.8316, 0.0918, 0.9213], ["O", 0.6264, 0.4949, 0.9015], ["Al", 0.0114, 0.2954, 0.1876], ["Si", 0.6404, 0.4699, 0.7717], ["Si", 0.629, 0.8817, 0.215], ["Si", 0.2033, 0.7706, 0.3754], ["Si", 0.4349, 0.7132, 0.8703], ["Si", 0.3599, 0.4003, 0.5602], ["N", 0.3562, 0.747, 0.1304], ["O", 0.0249, 0.0351, 0.0151], ["Si", 0.2324, 0.3541, 0.742], ["Si", 0.0081, 0.5274, 0.0431], ["Si", 0.7526, 0.1273, 0.8195], ["O", 0.2054, 0.253, 0.8191], ["O", 0.5265, 0.8073, 0.2574], ["O", 0.9039, 0.2084, 0.0847], ["O", 0.4809, 0.3781, 0.523], ["O", 0.1894, 0.903, 0.38], ["O", 0.7753, 0.0809, 0.4233], ["O", 0.1387, 0.3619, 0.6409], ["N", 0.4294, 0.2314, 0.902], ["O", 0.6491, 0.5569, 0.0984], ["O", 0.3323, 0.5208, 0.6056], ["O", 0.7127, 0.6844, 0.9052], ["O", 0.2669, 0.3511, 0.4753], ["O", 0.8484, 0.3411, 0.9152], ["O", 0.1673, 0.0007, 0.182], ["Si", 0.6879, 0.302, 0.2078], ["O", 0.2647, 0.0971, 0.3505], ["O", 0.5389, 0.7733, 0.8162], ["Si", 0.397, 0.6253, 0.0913], ["Si", 0.9903, 0.831, 0.7447], ["O", 0.3576, 0.9359, 0.25], ["O", 0.7456, 0.2635, 0.3165], ["O", 0.5697, 0.9995, 0.1729], ["Si", 0.5393, 0.1263, 0.1821], ["O", 0.8923, 0.8287, 0.9897], ["O", 0.241, 0.1221, 0.9827], ["O", 0.9252, 0.7268, 0.7933], ["O", 0.6325, 0.5975, 0.7219], ["O", 0.4304, 0.1584, 0.504], ["O", 0.5252, 0.1577, 0.3111], ["O", 0.9533, 0.3389, 0.305], ["O", 0.9655, 0.4449, 0.5017], ["O", 0.5161, 0.3882, 0.0547], ["Si", 0.3954, 0.8092, 0.2461], ["Si", 0.5366, 0.1313, 0.4372], ["O", 0.604, 0.3979, 0.2443], ["N", 0.2478, 0.4727, 0.8095], ["Si", 0.8989, 0.08, 0.0331], ["N", 0.7106, 0.8219, 0.1268], ["Si", 0.8491, 0.3462, 0.7814], ["O", 0.2393, 0.682, 0.6967], ["Si", 0.0528, 0.7357, 0.1669], ["Si", 0.1676, 0.2824, 0.5339], ["Si", 0.2439, 0.47, 0.9564], ["Al", 0.5402, 0.2836, 0.6125], ["N", 0.1153, 0.788, 0.053], ["O", 0.0631, 0.2628, 0.4615], ["O", 0.3314, 0.7484, 0.3468], ["O", 0.8133, 0.2226, 0.7484], ["Al", 0.1473, 0.1, 0.0859], ["O", 0.9023, 0.9154, 0.6923], ["O", 0.9624, 0.3858, 0.7373], ["Si", 0.5346, 0.2348, 0.8094], ["Si", 0.2857, 0.2261, 0.9209], ["O", 0.9631, 0.4021, 0.0904]]}, "structure_after_r2scan": {"lattice_angstrom": [[12.616, -0.023, 0.122], [-0.023, 11.758, 0.102], [0.122, 0.102, 12.327]], "sites_fractional": [["Al", 0.0164, 0.4528, 0.6365], ["O", 0.7651, 0.4468, 0.7508], ["Si", 0.1387, 0.6956, 0.606], ["O", 0.6965, 0.8757, 0.332], ["O", 0.7627, 0.3802, 0.1321], ["O", 0.5754, 0.9898, 0.4639], ["O", 0.4526, 0.1862, 0.1212], ["Si", 0.8554, 0.3407, 0.0531], ["O", 0.6275, 0.2062, 0.501], ["Al", 0.3059, 0.1538, 0.4684], ["N", 0.2931, 0.5927, 0.0029], ["O", 0.1802, 0.7123, 0.4819], ["O", 0.7336, 0.0263, 0.7436], ["N", 0.5681, 0.3538, 0.7373], ["Si", 0.6982, 0.961, 0.4299], ["O", 0.7266, 0.8059, 0.7079], ["O", 0.0458, 0.6043, 0.1465], ["O", 0.498, 0.6614, 0.9718], ["O", 0.0534, 0.897, 0.8316], ["O", 0.9437, 0.7992, 0.185], ["O", 0.1094, 0.2238, 0.1438], ["O", 0.4448, 0.5539, 0.1708], ["O", 0.0658, 0.8015, 0.6381], ["O", 0.758, 0.9312, 0.5403], ["O", 0.5161, 0.1553, 0.7024], ["Al", 0.8665, 0.7038, 0.9144], ["Si", 0.4313, 0.2891, 0.0301], ["O", 0.2105, 0.1386, 0.5711], ["Al", 0.0335, 0.8896, 0.9683], ["Si", 0.3016, 0.5759, 0.7219], ["Si", 0.253, 0.0004, 0.2873], ["O", 0.6514, 0.204, 0.1634], ["Si", 0.6507, 0.7202, 0.7696], ["O", 0.6432, 0.1776, 0.874], ["O", 0.0774, 0.5787, 0.6245], ["O", 0.3338, 0.3144, 0.6748], ["Si", 0.8424, 0.8519, 0.1178], ["Si", 0.5478, 0.4794, 0.144], ["O", 0.1292, 0.7454, 0.2742], ["O", 0.8485, 0.2403, 0.4957], ["O", 0.9193, 0.5843, 0.9775], ["Si", 0.7809, 0.9257, 0.6685], ["Si", 0.9507, 0.3143, 0.4471], ["O", 0.3382, 0.7985, 0.8945], ["Si", 0.7447, 0.2071, 0.4319], ["O", 0.8515, 0.9934, 0.1281], ["N", 0.3021, 0.3422, 0.0049], ["O", 0.1145, 0.4753, 0.9806], ["Si", 0.6224, 0.6057, 0.9692], ["O", 0.409, 0.6187, 0.779], ["Al", 0.2542, 0.7597, 0.0086], ["O", 0.829, 0.0898, 0.9303], ["O", 0.6194, 0.4948, 0.8971], ["Al", 0.005, 0.2905, 0.1921], ["Si", 0.6389, 0.4681, 0.7683], ["Si", 0.6341, 0.8668, 0.2135], ["Si", 0.2102, 0.7775, 0.3699], ["Si", 0.435, 0.7235, 0.8572], ["Si", 0.3546, 0.3907, 0.5635], ["N", 0.3554, 0.763, 0.1171], ["O", 0.0214, 0.0398, 0.0173], ["Si", 0.2298, 0.3473, 0.747], ["Si", 0.0152, 0.5297, 0.0446], ["Si", 0.7548, 0.1283, 0.8275], ["O", 0.2083, 0.2427, 0.8282], ["O", 0.5247, 0.7962, 0.2434], ["O", 0.8971, 0.2124, 0.0948], ["O", 0.4724, 0.3697, 0.5245], ["O", 0.2065, 0.9147, 0.3836], ["O", 0.7498, 0.0812, 0.3842], ["O", 0.1343, 0.3462, 0.6503], ["N", 0.4318, 0.223, 0.9046], ["O", 0.638, 0.5663, 0.0919], ["O", 0.3229, 0.517, 0.6021], ["O", 0.7101, 0.689, 0.8971], ["O", 0.2658, 0.3233, 0.4832], ["O", 0.8397, 0.3531, 0.9285], ["O", 0.1737, 0.0023, 0.1885], ["Si", 0.6841, 0.3195, 0.2212], ["O", 0.2755, 0.1216, 0.3404], ["O", 0.5415, 0.7823, 0.8047], ["Si", 0.3914, 0.6344, 0.0804], ["Si", 0.9892, 0.8357, 0.7382], ["O", 0.3684, 0.949, 0.2485], ["O", 0.7364, 0.2996, 0.3362], ["O", 0.5854, 0.9952, 0.1763], ["Si", 0.5471, 0.1242, 0.1898], ["O", 0.8947, 0.8309, 0.9889], ["O", 0.2453, 0.1091, 0.9892], ["O", 0.9218, 0.7286, 0.7892], ["O", 0.6296, 0.5992, 0.7144], ["O", 0.4327, 0.1465, 0.5113], ["O", 0.5227, 0.1507, 0.3179], ["O", 0.9543, 0.3211, 0.3164], ["O", 0.9553, 0.4273, 0.5155], ["O", 0.5153, 0.3887, 0.0532], ["Si", 0.3976, 0.8148, 0.2355], ["Si", 0.5353, 0.1164, 0.4425], ["O", 0.5912, 0.4107, 0.2462], ["N", 0.2462, 0.4726, 0.8091], ["Si", 0.897, 0.0817, 0.0394], ["N", 0.7194, 0.8091, 0.1269], ["Si", 0.8495, 0.3564, 0.795], ["O", 0.2365, 0.6891, 0.6918], ["Si", 0.0618, 0.7429, 0.1639], ["Si", 0.1586, 0.2585, 0.5483], ["Si", 0.244, 0.4696, 0.9565], ["Al", 0.5357, 0.2721, 0.6127], ["N", 0.1189, 0.7978, 0.0463], ["O", 0.057, 0.2435, 0.4776], ["O", 0.3321, 0.747, 0.3341], ["O", 0.8205, 0.2275, 0.7613], ["Al", 0.1454, 0.098, 0.0874], ["O", 0.9055, 0.9247, 0.6851], ["O", 0.9626, 0.3993, 0.7556], ["Si", 0.5359, 0.2255, 0.8111], ["Si", 0.2915, 0.2172, 0.9251], ["O", 0.9612, 0.4072, 0.0999]]}, "run_times": ["r²SCAN and HSE06 on the channel's crystal in our DFT code (8 atoms): 8 s on 16 vCPUs (Intel Xeon).", "melt, quench and vibrations of the glass with PET-MAD, 6 runs (118 atoms): 1,769 to 3,896 s each on 4 vCPUs (AMD EPYC).", "r²SCAN relaxation of the glass in our DFT code, 6 runs (118 atoms): 90 to 330 s each on 16 vCPUs (AMD EPYC, Intel Xeon).", "levels of the glass in our DFT code, once with HSE06 and twice with dielectric-dependent PBE0, 6 runs (118 atoms): 316 to 517 s each on 16 vCPUs (AMD EPYC, Intel Xeon).", "melt and quench of the insulator on the channel with PET-MAD, 10 runs (292 atoms): 755 to 5,074 s each on 16 vCPUs (AMD EPYC, Intel Xeon).", "r²SCAN relaxation of the stack in our DFT code, 10 runs (388 atoms): 154 to 394 s each on 16 vCPUs (AMD EPYC, Intel Xeon)."]}